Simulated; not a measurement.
{"material": "amorphous Al₇₆Hf₂₄ oxide", "family": "amorphous high-κ oxides", "design": {"base": "Al", "second": "Hf", "second_percent": 24, "third": null, "third_percent": 0, "fourth": null, "fourth_percent": 0, "nitrogen": 0}, "nominal_atomic_percent": {"Al": 29.01, "Hf": 9.16, "O": 61.83}, "method": "One cell of this glass, which learned potentials quenched from the melt and DFT then relaxed. One cell's values scatter about the glass's. Springs kept the hot anions from pairing. So fast a quench leaves more disorder than a real glass has, and the composition may really crystallise or unmix. VASP then calculated the cells in r²SCAN+rVV10 at one k-point, without spin. A cell counts as relaxed if no force is over 0.15 eV/Å. A learned potential proposes how the ions follow a strain or a field, and directions in which it slides are pinned. That can leave one cell's modulus a fifth too high. The moduli are Voigt's averages, an upper bound. Neighbours are counted within 1.32 times the cation's usual distance to its three nearest anions, and their means are over the cations. The mean bond length averages each kind of bond's median. The formation energy is from the elements' crystals and molecules, whose runs had their own cutoff and k-meshes, with no correction. The electrons' responses are plain r²SCAN's. The spectrum is of independent electrons on a finer mesh, with the empty bands raised by HSE06's shift. Tauc's line is fitted where α is 30,000 to 200,000 per cm, and no gap is given where it ends well below the cells' lowest transitions. The index is at 633 nm, from ε∞ in a finite field, with that spectrum's dispersion.", "check_against_measurements": {"summary": "Against measurements on dense films and bulk glasses of oxides and oxynitrides, this method's mean error, and its root-mean-square error in a change, were: density 1% low and 5% (45 cases); Young's modulus 18% low and 21% (29 cases); index 1% high and 3% (34 cases); dielectric constant κ 3% low and 37% (76 cases); Tauc gap 13% low and 23% (31 cases, and 1 with no value). Over amorphous materials of all sorts, they were 1% high and 2% for 50 bond lengths, and 1% high and 13% for 53 coordination numbers. No formation energy or thermal conductivity was compared.", "properties": {"density": {"bar": "met", "least_change_taken_as_resolved": "12%"}, "Young's modulus": {"bar": "missed, with an error in a change of 21% (23% among films), against a bar of 11% and 64% for predicting no change", "least_change_taken_as_resolved": "26%"}, "refractive index": {"bar": "missed, with an error in a change of 4.1% among films, against a bar of 3.5% and 19% for predicting no change", "least_change_taken_as_resolved": "7%"}, "dielectric constant κ": {"bar": "missed, with an error in a change of 37% (45% among films), against a bar of 15% and 90% for predicting no change", "least_change_taken_as_resolved": "57%"}, "Tauc gap": {"bar": "missed, with an error in a change of 23%, against a bar of 9% and 39% for predicting no change", "least_change_taken_as_resolved": "26%"}, "mean bond length": {"bar": "missed, with an error in a change of 2.7% among films, against a bar of 2% and 22% for predicting no change", "least_change_taken_as_resolved": "4%"}, "mean coordination number": {"bar": "missed, with an error in a change of 13% (15% among films), against a bar of 10% and 69% for predicting no change", "least_change_taken_as_resolved": "17%"}}}, "atoms_in_the_cell": {"Al": 28, "Hf": 9, "O": 60}, "density_g_per_cm3": 5.077, "youngs_modulus_gpa": 159.642, "mean_coordination": 5.027, "mean_bond_length_angstrom": 1.9, "formation_energy_ev_per_atom": -3.361, "static_dielectric_constant": 10.744, "refractive_index": 1.795, "tauc_gap_ev": 5.805, "bulk_modulus_gpa": 136.509, "shear_modulus_gpa": 61.162, "electronic_dielectric_constant": 3.16, "hse06_gap_between_levels_at_gamma_ev": 5.501, "failures": [], "structure_from_the_learned_potential": {"cubic_cell_side_angstrom": 10.293, "positions_angstrom": {"Al": [[2.96, 1.183, 4.497], [0.156, 0.322, 9.611], [1.48, 4.202, 0.627], [8.011, 9.798, 7.067], [8.794, 6.988, 7.586], [4.206, 9.118, 2.672], [8.294, 2.765, 0.095], [9.723, 4.818, 8.684], [5.707, 2.985, 0.767], [4.418, 5.886, 6.701], [7.691, 3.36, 3.181], [5.622, 0.842, 6.469], [3.96, 4.975, 9.36], [1.089, 5.878, 3.263], [5.896, 0.204, 0.549], [8.353, 8.275, 10.006], [6.883, 4.412, 8.18], [5.169, 8.254, 5.782], [7.246, 8.131, 2.061], [1.684, 7.267, 7.776], [1.967, 1.183, 1.789], [0.734, 3.088, 3.496], [6.515, 6.051, 4.144], [4.277, 8.149, 9.01], [5.825, 1.312, 3.388], [9.374, 5.56, 1.556], [8.658, 2.185, 7.405], [2.179, 8.592, 5.003]], "Hf": [[4.044, 4.12, 3.65], [0.721, 0.482, 6.574], [8.877, 0.704, 2.208], [1.433, 8.136, 0.578], [2.07, 3.924, 6.582], [3.28, 1.632, 9.1], [9.325, 7.867, 4.373], [9.21, 4.504, 5.419], [4.232, 6.341, 1.481]], "O": [[6.749, 3.417, 9.62], [5.587, 6.561, 5.52], [1.075, 4.455, 4.779], [7.923, 8.369, 8.237], [4.644, 4.378, 0.651], [0.432, 1.433, 2.747], [8.182, 6.954, 0.967], [5.599, 2.937, 2.704], [5.462, 7.859, 2.044], [4.695, 1.616, 0.27], [9.32, 3.226, 3.901], [4.433, 7.751, 7.288], [4.832, 1.301, 4.87], [9.371, 0.393, 8.056], [2.673, 5.888, 7.228], [3.028, 8.077, 1.791], [6.315, 9.497, 6.102], [5.224, 4.954, 7.958], [3.929, 8.621, 4.519], [2.891, 5.589, 2.985], [7.381, 9.38, 0.69], [7.101, 1.629, 0.968], [3.91, 4.437, 5.578], [4.706, 6.658, 9.812], [0.784, 4.325, 2.241], [2.471, 8.041, 9.157], [1.528, 10.203, 0.645], [2.578, 2.665, 3.476], [5.617, 10.232, 2.377], [0.087, 6.747, 8.302], [8.798, 6.547, 5.911], [7.371, 7.505, 3.742], [9.251, 9.328, 5.825], [8.929, 9.125, 2.776], [9.166, 3.072, 8.863], [7.563, 1.539, 3.552], [10.203, 4.833, 0.038], [2.083, 2.522, 0.575], [7.229, 1.163, 7.122], [1.094, 7.449, 4.252], [7.294, 4.542, 4.414], [0.517, 6.794, 1.701], [8.113, 5.653, 8.508], [5.393, 5.479, 2.949], [0.222, 4.474, 7.147], [8.232, 3.956, 1.568], [2.533, 5.527, 0.117], [3.189, 0.357, 2.821], [1.675, 10.252, 4.804], [9.486, 5.878, 3.517], [9.483, 1.36, 0.402], [9.976, 8.905, 10.031], [4.4, 1.081, 7.628], [1.625, 8.605, 6.666], [9.908, 2.069, 6.165], [4.899, 9.538, 9.757], [2.273, 1.982, 6.047], [7.797, 3.711, 6.798], [3.01, 3.547, 8.494], [1.514, 0.779, 8.469]]}}, "structure_relaxed_by_dft": {"cubic_cell_side_angstrom": 10.281, "positions_angstrom": {"Al": [[2.951, 1.178, 4.485], [0.166, 0.321, 9.591], [1.473, 4.212, 0.63], [7.997, 9.794, 7.068], [8.777, 6.995, 7.572], [4.204, 9.107, 2.669], [8.293, 2.776, 0.093], [9.712, 4.83, 8.671], [5.694, 2.982, 0.765], [4.41, 5.874, 6.685], [7.683, 3.344, 3.171], [5.608, 0.847, 6.48], [3.941, 4.972, 9.346], [1.086, 5.858, 3.269], [5.899, 0.204, 0.556], [8.347, 8.265, 10.008], [6.868, 4.414, 8.173], [5.177, 8.242, 5.769], [7.247, 8.12, 2.079], [1.683, 7.269, 7.766], [1.965, 1.182, 1.787], [0.721, 3.066, 3.481], [6.509, 6.027, 4.142], [4.29, 8.139, 8.989], [5.818, 1.304, 3.397], [9.363, 5.555, 1.562], [8.645, 2.191, 7.399], [2.179, 8.578, 5.0]], "Hf": [[4.032, 4.105, 3.626], [0.714, 0.487, 6.551], [8.833, 0.684, 2.168], [1.441, 8.112, 0.567], [2.066, 3.92, 6.571], [3.256, 1.631, 9.112], [9.321, 7.845, 4.372], [9.2, 4.485, 5.413], [4.232, 6.335, 1.477]], "O": [[6.737, 3.425, 9.617], [5.588, 6.546, 5.516], [1.073, 4.447, 4.765], [7.913, 8.374, 8.244], [4.612, 4.36, 0.658], [0.415, 1.413, 2.722], [8.171, 6.948, 0.977], [5.594, 2.925, 2.699], [5.464, 7.853, 2.043], [4.686, 1.602, 0.28], [9.304, 3.21, 3.889], [4.436, 7.736, 7.271], [4.821, 1.299, 4.874], [9.363, 0.403, 8.04], [2.666, 5.883, 7.22], [3.027, 8.074, 1.786], [6.316, 9.491, 6.098], [5.204, 4.939, 7.948], [3.932, 8.615, 4.517], [2.879, 5.564, 2.958], [7.412, 9.394, 0.725], [7.098, 1.631, 0.962], [3.893, 4.441, 5.556], [4.703, 6.644, 9.795], [0.763, 4.318, 2.236], [2.488, 8.042, 9.135], [1.559, 10.196, 0.618], [2.56, 2.653, 3.452], [5.618, 10.217, 2.379], [0.086, 6.753, 8.293], [8.774, 6.53, 5.906], [7.362, 7.485, 3.75], [9.236, 9.305, 5.833], [8.921, 9.105, 2.789], [9.153, 3.085, 8.849], [7.557, 1.521, 3.543], [10.188, 4.845, 0.038], [2.079, 2.531, 0.575], [7.21, 1.169, 7.136], [1.102, 7.415, 4.271], [7.281, 4.517, 4.409], [0.518, 6.794, 1.716], [8.098, 5.657, 8.495], [5.385, 5.465, 2.944], [0.227, 4.479, 7.142], [8.226, 3.953, 1.565], [2.515, 5.546, 0.111], [3.193, 0.357, 2.813], [1.667, 10.232, 4.78], [9.468, 5.865, 3.52], [9.479, 1.365, 0.384], [9.97, 8.9, 10.03], [4.378, 1.084, 7.631], [1.625, 8.611, 6.663], [9.888, 2.088, 6.15], [4.961, 9.505, 9.738], [2.264, 1.979, 6.021], [7.785, 3.714, 6.796], [2.995, 3.544, 8.488], [1.506, 0.787, 8.444]]}}, "run_times": ["melt and quench on the learned potential PET-MAD-S 1.6 (with VASP's single points, to correct its pressure), 6 runs (97 to 102 atoms): 4,713 to 5,600 s each on 4 vCPUs (AMD EPYC, Intel Xeon).", "r²SCAN+rVV10 relaxation in VASP, 6 runs (97 to 102 atoms): 201 to 597 s each on 16 vCPUs (AMD EPYC, Intel Xeon).", "r²SCAN response to a field in VASP, 4 runs (97 to 102 atoms): 505 to 819 s each on 16 vCPUs (AMD EPYC, Intel Xeon).", "r²SCAN+rVV10 force constants in VASP, 4 runs (97 to 102 atoms): 558 to 640 s each on 16 vCPUs (AMD EPYC, Intel Xeon).", "r²SCAN+rVV10 elastic constants in VASP, 6 runs (97 to 102 atoms): 595 to 1,045 s each on 16 vCPUs (AMD EPYC, Intel Xeon).", "HSE06 levels in VASP, 4 runs (97 to 102 atoms): 104 to 175 s each on 16 vCPUs (AMD EPYC).", "r²SCAN optical spectrum in VASP, 4 runs (97 to 102 atoms): 304 to 731 s each on 16 vCPUs (AMD EPYC, Intel Xeon)."]}